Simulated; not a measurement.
{"formula": "Nb3VTe6", "space_group": "P6_322", "property": "electric field gradients and quadrupole couplings", "method": {"name": "r²SCAN+rVV10", "program": "dft", "known_error": "In our tests on 74 crystals, none a known magnet or with a U, 83 quadrupole couplings lay typically 10% from the measured ones, but small ones can be far off, and in four salts with nearly degenerate d orbitals Fe's Mössbauer splittings were mostly 1.6 to 3 times too large."}, "notes": ["The gradients are for atoms at rest. Vzz is the tensor's principal value of largest size. A coupling is the size of eQVzz/h, for the isotope's tabulated quadrupole moment Q (Stone, IAEA, INDC(NDS)-0833, 2021). A site's number counts its element's sites in the structure's order.", "Spin–orbit coupling is left out, which can move the gradients at and beside Te. In our tests it moved some heavy elements' by next to nothing, and Bi's in Bi₂Se₃ by over half.", "The gradients are those of the magnetic state, whose order, uneven filling of the orbitals or slight distortion can give a site a gradient or an asymmetry that the structure's symmetry forbids. Where it makes a site's atoms differ, the largest is given. An NQR line leaves out the hyperfine field of that order, which would split it.", "The remaining notes are on the crystal's structure and ground state.", "r²SCAN+rVV10 can give a metal moments that are too large, or that the real one lacks, and can choose the wrong order."], "caution": "Some of these results are doubtful; see the notes after them.", "values": {"sites": {"Nb1": {"Vzz_1e21_V_per_m2": -4.64, "asymmetry": 0.0, "Vzz_axis": "along c", "isotope": "93Nb", "quadrupole_coupling_size_MHz": 35.9, "highest_NQR_line_MHz": 5.98}, "Nb2": {"Vzz_1e21_V_per_m2": -4.79, "asymmetry": 0.0, "Vzz_axis": "along c", "isotope": "93Nb", "quadrupole_coupling_size_MHz": 37.1, "highest_NQR_line_MHz": 6.18}, "V": {"Vzz_1e21_V_per_m2": 1.25, "asymmetry": 0.0, "isotope": "51V", "quadrupole_coupling_size_MHz": 1.57, "highest_NQR_line_MHz": 0.336}, "Te": {"Vzz_1e21_V_per_m2": 5.28, "asymmetry": 0.72}}}, "structure": {"cell": {"a": 6.49, "c": 13.537}, "sites": [["Nb", "2a", 0, 0, 0], ["Nb", "4f", "1/3", "2/3", 0.0021], ["V", "2c", "1/3", "2/3", 0.25], ["Te", "12i", 0.007, 0.3341, 0.8688]], "relaxed_in": "r²SCAN+rVV10", "starting_structure": "a guess, made by putting other elements into another crystal's structure, and relaxing or resizing it with learned potentials"}, "ground_state": {"method": "r²SCAN+rVV10", "program": "dft", "energy_above_hull_meV_per_atom": 0, "magnetic_order": "ferromagnetic"}, "notes_on_the_results": {"notes": ["By Löwdin's projections, Nb1's d orbitals hold 4.48 electrons, and dxy + dx²−y² − (dxz + dyz)/2 − dz² is −0.02, with z along the axis of Vzz; Nb2's d orbitals hold 4.45 electrons, and dxy + dx²−y² − (dxz + dyz)/2 − dz² is −0.03, with z along the axis of Vzz. These counts move charge from anions to cations, so they compare only between sites with like neighbours, and to about 0.03 electron. A positive imbalance makes Vzz more positive, but uneven p orbitals, which aren't counted, often outweigh it.", "At V and Te, a coarser mesh of k-points may change the gradient by up to a quarter, or by 0.04 × 10²¹ V/m² where it is small."]}, "run_times": {"this_property": ["r²SCAN+rVV10 single point with electric field gradients, 2 runs (20 atoms, spin-polarised): 2.5 min (256 k-points) and 3.5 min (500 k-points) on 16 vCPUs (Intel Xeon).", "r²SCAN+rVV10 single point (20 atoms, 256 k-points, spin-polarised): 2.9 min on 16 vCPUs (Intel Xeon).", "Together these used 2.4 vCPU-hours."]}}